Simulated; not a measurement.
{"what": "the Si 2p XPS line, atom by atom", "series": ["the Si 2p line in this stack, by the atom's bonds and depth, with typical atoms of the commonest and the most unlike bondings", "the core lines of HfO₂/SiO₂ on Si(001) and of stacks of the same bonding, by the high-κ layer's share of Zr", "the Si 2p line of a film, from that of the Si beside it, by the film", "the Si 2p line of Si in each bonding at an interface, from that of the Si there, by the stack"], "stack": "Hf₀.₅Zr₀.₅O₂/SiO₂ on Si(001)", "model": "The clean cell has 289 atoms and is 10.9 × 10.9 Å in the plane. It repeats 16 Å of Si, 6 Å of amorphous SiO₂, 10 Å of amorphous Hf₀.₅Zr₀.₅O₂ and 6 Å of amorphous SiO₂, with no vacuum. The cell is a periodic stack of 16 Å of Si(001), at its own r²SCAN lattice in the plane, and 10 Å of amorphous Hf₀.₅Zr₀.₅O₂, of about 7.5 g/cm³, with 6 Å of amorphous SiO₂ between them on each side. The channel's two faces have 24 Si–O and 4 Si–H bonds, and 2 Si–Si between their own atoms. The film has just enough oxygen to close every shell. The learned potentials NEP89 and PET-MAD melted the film and cooled it over about 160 ps, with restraints that kept the faces' chosen bonds, the layers and a small dipole, and kept it from crystallising. It was chosen from several such quenches for a clean gap and a weak field in the channel, in r²SCAN, as HfO₂/SiO₂ on Si(001), whose elements were then changed. r²SCAN made and undid 12 defects in it, to let it settle, and relaxed its atoms and its period. A real interface has many local structures, and this is only one model.", "method": "XPS binding energies by ΔSCF in VASP 6.6.1, with plane waves to 420 eV and PAW potentials, in the screened hybrid HSE06, the meta-GGA r²SCAN and the GGA PBEsol, each self-consistent. A binding energy is the total energy with one core electron taken from one atom, less the ground state's, with the atoms held. The valence electrons relax about the hole. The hole is spherical and has no spin, and the other core electrons are frozen, so there are no multiplets, spin–orbit splittings, satellites or widths. The structures were relaxed beforehand in our DFT code's HSE06. The runs have the one k-point (¼, ¼, ¼). The electron leaves the cell, and the hole's periodic images are removed by this study's own solution of Komsa and Pasquarello's model, with the layers' calculated optical permittivities. That leaves a lone hole at its nearest interface, with the thick layer on each side going on for ever, and with any layer of under 8.5 Å between them as it is. No layer has free carriers. The PAW files are H, Hf_sv_GW, O, Si_GW and Zr_sv. VASP's warning from BRMIX comes once, as a charged cell's run starts from neutral atoms' densities, and is harmless there. Where mixing didn't settle, a run went on by direct minimisation, and any error from FEXCP is that first try's.", "known_errors": "Against measurements, this study's HSE06 values (r²SCAN's at metals) were off on average by 0.32 eV (28.4%) in 55 shifts of atoms at interfaces or defects (with the right sign in 50 of the 51 of 0.3 eV or more), 0.33 eV (12.1%) in 16 shifts between layers (with the right sign in 16 of the 16 of 0.3 eV or more) and 0.42 eV (42% of a typical shift of 1 eV) in 38 lines counted from another element's or from a metal's Fermi level. Our marks are 25% with nine right signs in ten for each of the first two groups, and 0.5 eV for the third. By those, the first misses. Without GeO₂'s values, whose miss led us to change Ge's PAW file, the first group was 0.29 eV (26.6%) off, and the first misses. 49 more measured values have no calculated one. A measured peak's assignment to a bonding is itself often inferred, and some were measured on another shell, as Ga's and Ge's 3d. Of the shifts in the first two groups, Si's 36 were 0.20 eV (10.8%) off. As a test of the frozen core, HSE06's shifts between gas molecules were set against all-electron ΔSCF in PySCF: Si 2p was, on average over 5 shifts, 0.26 eV (12%) too large. In r²SCAN, a cell of twice the area moved six shifts in three clean stacks by up to 0.04 eV (4% of a shift of 1 eV), and a 4 × 4 mesh of k-points by up to 0.01. A shift between two layers includes this model's interface dipole. Its error can only be judged from the band offsets, which have the functional's own error too. In our DFT code's HSE06 its barrier for holes from Si into amorphous SiO₂, as a mean over its interfaces, is 0.60 eV (13%) under the median of 4 laboratories' measurements.", "conventions": "A shift is positive where the binding energy is higher, and counts from a layer's mean line in the clean stack: Si 2p from that of the Si. A mean line is that of the layer's regular inner atoms, with their mean initial state and the mean screening of up to three of them. A shift's initial-state part is that of the core's Kohn–Sham level in the ground state, and its final-state part is the rest, which comes from how the hole is screened. Each binding energy is calculated as a difference from the same line in a gas, and put on an absolute scale by the measured Si 2p at 107.3 eV in SiH₄ (as given in Ozaki, arXiv:1607.05544, 2016). A shift uses no measured value. The valence edge of Si is its bulk's, at the layer's middle in the clean stack, in each functional's own bands, and a crystal's includes spin–orbit coupling. Its distance from this cell's last filled level is our DFT code's, with r²SCAN's for PBEsol. A measurement from the Fermi level is higher by that level's height over the edge. An IAO charge is an atom's charge in our DFT code's intrinsic atomic orbitals, in HSE06, without the hole. Atoms keep their numbers in the clean stack. A depth counts from the plane that divides two layers, which an interface's own atoms can lie on either side of. Interface 1 is the upper (001) face of Si under SiO₂. Interface 2 is the first interface of SiO₂ with Hf₀.₅Zr₀.₅O₂. Interface 3 is the second interface of SiO₂ with Hf₀.₅Zr₀.₅O₂. Interface 4 is the lower (001) face of Si under SiO₂.", "mean_lines": [{"line": "Si 2p", "layer": "Si", "inner_atoms": 64, "of_which_a_hole_counts_in_the_mean": 1, "shift_eV": "the zero", "Si 2p binding energy from the valence edge of Si, eV": {"HSE06": 99.13, "r²SCAN": 99.28, "PBEsol": 99.59}, "standard_deviation_of_their_initial_state_shifts_in_PBEsol_eV": 0.07, "slope_of_the_layer's_initial_state_shifts_along_z_in_PBEsol_eV_per_nm": 0.03, "part of the line that is screening by the other layers, in the continuum model, eV": 0.02}, {"line": "Si 2p", "layer": "amorphous SiO₂ between interfaces 1 and 2", "inner_atoms": 9, "of_which_a_hole_counts_in_the_mean": 3, "shift_eV": {"HSE06": 3.72, "r²SCAN": 3.81, "PBEsol": 3.43}, "Si 2p binding energy from the valence edge of Si, eV": {"HSE06": 102.85, "r²SCAN": 103.09, "PBEsol": 103.02}, "standard_deviation_of_their_initial_state_shifts_in_PBEsol_eV": 0.22, "slope_of_the_layer's_initial_state_shifts_along_z_in_PBEsol_eV_per_nm": -0.39, "part of the line that is screening by the other layers, in the continuum model, eV": -0.54}, {"line": "Si 2p", "layer": "amorphous SiO₂ between interfaces 3 and 4", "inner_atoms": 8, "of_which_a_hole_counts_in_the_mean": 3, "shift_eV": {"HSE06": 3.92, "r²SCAN": 4.01, "PBEsol": 3.6}, "Si 2p binding energy from the valence edge of Si, eV": {"HSE06": 103.05, "r²SCAN": 103.29, "PBEsol": 103.19}, "standard_deviation_of_their_initial_state_shifts_in_PBEsol_eV": 0.53, "slope_of_the_layer's_initial_state_shifts_along_z_in_PBEsol_eV_per_nm": -0.11, "part of the line that is screening by the other layers, in the continuum model, eV": -0.56}], "atoms_with_a_hole": [{"atom": "Si53", "place": "7.2 Å into the Si from interface 1", "bonds_angstrom": {"Si45": 2.352, "Si63": 2.354, "Si62": 2.354, "Si48": 2.365}, "iao_charge": 0.0, "Si 2p shift, eV": {"HSE06": 0.0, "r²SCAN": 0.0, "PBEsol": 0.0}, "parts_of_PBEsol's_shift_eV": {"initial_state": 0.0, "final_state": 0.0}}, {"atom": "Si91", "place": "0.6 Å into the Si from interface 1", "bonds_angstrom": {"H102": 1.478, "O97": 1.66, "Si81": 2.312, "Si88": 2.326}, "iao_charge": 0.67, "Si 2p shift, eV": {"HSE06": 0.94, "r²SCAN": 1.0, "PBEsol": 0.85}, "parts_of_PBEsol's_shift_eV": {"initial_state": 0.24, "final_state": 0.61}}, {"atom": "Si93", "place": "0.5 Å into the Si from interface 1", "bonds_angstrom": {"H104": 1.491, "Si82": 2.368, "Si87": 2.377, "Si92": 2.434}, "iao_charge": 0.07, "Si 2p shift, eV": {"HSE06": 0.25, "r²SCAN": 0.26, "PBEsol": 0.19}, "parts_of_PBEsol's_shift_eV": {"initial_state": -0.02, "final_state": 0.21}}, {"atom": "Si275", "place": "1.8 Å into the amorphous SiO₂ from interface 1", "bonds_angstrom": {"O205": 1.616, "O214": 1.618, "O100": 1.633, "O103": 1.635}, "iao_charge": 1.83, "Si 2p shift, eV": {"HSE06": 3.7, "r²SCAN": 3.79, "PBEsol": 3.41}, "parts_of_PBEsol's_shift_eV": {"initial_state": 1.54, "final_state": 1.87}}, {"atom": "Si217", "place": "2.9 Å into the amorphous SiO₂ from interface 1", "bonds_angstrom": {"O221": 1.607, "O129": 1.627, "O237": 1.64, "O272": 1.642}, "iao_charge": 1.82, "Si 2p shift, eV": {"HSE06": 3.96, "r²SCAN": 4.06, "PBEsol": 3.66}, "parts_of_PBEsol's_shift_eV": {"initial_state": 1.7, "final_state": 1.96}}, {"atom": "Si254", "place": "2.5 Å into the amorphous SiO₂ from interface 2", "bonds_angstrom": {"O120": 1.604, "O241": 1.61, "O214": 1.621, "O156": 1.628}, "iao_charge": 1.83, "Si 2p shift, eV": {"HSE06": 3.58, "r²SCAN": 3.68, "PBEsol": 3.31}, "parts_of_PBEsol's_shift_eV": {"initial_state": 1.25, "final_state": 2.06}}, {"atom": "Si131", "place": "2.6 Å into the amorphous SiO₂ from interface 3", "bonds_angstrom": {"O161": 1.601, "O213": 1.611, "O276": 1.659, "O258": 1.677}, "iao_charge": 1.83, "Si 2p shift, eV": {"HSE06": 4.64, "r²SCAN": 4.7, "PBEsol": 4.26}, "parts_of_PBEsol's_shift_eV": {"initial_state": 2.28, "final_state": 1.98}}, {"atom": "Si154", "place": "2.5 Å into the amorphous SiO₂ from interface 4", "bonds_angstrom": {"O171": 1.603, "O180": 1.614, "O177": 1.642, "O118": 1.647}, "iao_charge": 1.8, "Si 2p shift, eV": {"HSE06": 3.16, "r²SCAN": 3.26, "PBEsol": 2.9}, "parts_of_PBEsol's_shift_eV": {"initial_state": 1.03, "final_state": 1.87}}, {"atom": "Si257", "place": "2.4 Å into the amorphous SiO₂ from interface 4", "bonds_angstrom": {"O177": 1.617, "O117": 1.623, "O223": 1.631, "O213": 1.635}, "iao_charge": 1.83, "Si 2p shift, eV": {"HSE06": 3.88, "r²SCAN": 3.97, "PBEsol": 3.57}, "parts_of_PBEsol's_shift_eV": {"initial_state": 1.61, "final_state": 1.96}}, {"atom": "Si8", "place": "0.3 Å into the Si from interface 4", "bonds_angstrom": {"O108": 1.624, "O118": 1.647, "Si11": 2.381, "Si14": 2.397}, "iao_charge": 1.08, "Si 2p shift, eV": {"HSE06": 1.81, "r²SCAN": 1.85, "PBEsol": 1.64}, "parts_of_PBEsol's_shift_eV": {"initial_state": 1.0, "final_state": 0.64}}, {"atom": "Si5", "place": "0.6 Å into the Si from interface 4", "bonds_angstrom": {"O115": 1.643, "Si14": 2.328, "Si13": 2.347, "Si6": 2.436}, "iao_charge": 0.59, "Si 2p shift, eV": {"HSE06": 0.98, "r²SCAN": 0.99, "PBEsol": 0.89}, "parts_of_PBEsol's_shift_eV": {"initial_state": 0.54, "final_state": 0.35}}, {"atom": "Si12", "place": "1.8 Å into the Si from interface 4", "bonds_angstrom": {"Si3": 2.319, "Si20": 2.348, "Si2": 2.376, "Si17": 2.383}, "iao_charge": -0.16, "Si 2p shift, eV": {"HSE06": -0.17, "r²SCAN": -0.18, "PBEsol": -0.16}, "parts_of_PBEsol's_shift_eV": {"initial_state": -0.26, "final_state": 0.1}}], "agreement_of_the_functionals_on_those_shifts": {"margin": 0.1, "all methods": {"on_each_atom's_sign": {"agree": 11, "disagree": 0, "too_close_to_tell": 1}, "on_each_pair's_order": {"agree": 63, "disagree": 0, "too_close_to_tell": 3}}, "r²SCAN against HSE06": {"on_each_atom's_sign": {"agree": 11, "disagree": 0, "too_close_to_tell": 1}, "on_each_pair's_order": {"agree": 64, "disagree": 0, "too_close_to_tell": 2}, "mean_difference": 0.0542, "mean_absolute_difference_as_percent_of_the_mean_size": 2.5, "mean_absolute_difference_in_changes_between_atoms_as_percent_of_their_mean_size": 2.4}, "PBEsol against HSE06": {"on_each_atom's_sign": {"agree": 11, "disagree": 0, "too_close_to_tell": 1}, "on_each_pair's_order": {"agree": 63, "disagree": 0, "too_close_to_tell": 3}, "mean_difference": -0.184, "mean_absolute_difference_as_percent_of_the_mean_size": 8.2, "mean_absolute_difference_in_changes_between_atoms_as_percent_of_their_mean_size": 7.6}}, "PBEsol's initial-state shifts of all the Si atoms, with no hole": [{"layer": "Si", "bonded_to": "two Si, one H and one O", "atoms": 2, "mean_eV": 0.29, "range_eV": [0.24, 0.33]}, {"layer": "Si", "bonded_to": "three Si and one H", "atoms": 2, "mean_eV": -0.12, "range_eV": [-0.21, -0.02]}, {"layer": "Si", "bonded_to": "two O and two Si", "atoms": 10, "mean_eV": 0.92, "range_eV": [0.68, 1.19]}, {"layer": "Si", "bonded_to": "three Si and one O", "atoms": 2, "mean_eV": 0.63, "range_eV": [0.54, 0.73]}, {"layer": "Si", "bonded_to": "four Si", "atoms": 80, "mean_eV": -0.05, "range_eV": [-0.56, 0.17]}, {"layer": "amorphous SiO₂ between interfaces 1 and 2", "bonded_to": "four O", "atoms": 13, "mean_eV": 1.39, "range_eV": [0.96, 1.81]}, {"layer": "amorphous SiO₂ between interfaces 3 and 4", "bonded_to": "four O", "atoms": 13, "mean_eV": 1.55, "range_eV": [0.78, 2.34]}], "median minutes for one hole on 32 CPUs, with each functional starting from the last one's orbitals": {"PBEsol": 7.9, "r²SCAN": 8.5, "HSE06": 54.8}, "run_times": ["single points of the ground state in VASP, in PBEsol, then r²SCAN, then HSE06 (289 atoms): 6,890 s on 32 vCPUs (AMD EPYC).", "single points with a core hole in VASP, in PBEsol, then r²SCAN, then HSE06, 12 runs (289 atoms): 3,311 to 4,784 s each on 32 vCPUs (AMD EPYC, Intel Xeon)."]}